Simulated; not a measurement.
{"formula": "Gd2GeWO8", "space_group": "I-4", "property": "effective masses", "method": {"name": "r²SCAN without spin–orbit coupling or phonons, as the bare bands' conductivity masses, averaged over each edge's carriers at 300 K", "program": "The DFT code and BoltzTraP2 26.3.1", "known_error": "We have no test on magnets or on bands as narrow as its holes', whose masses depend strongly on the functional, and whose real carriers often hop as small polarons."}, "notes": ["A carrier's mass is the harmonic mean over directions.", "The distance to the next band is the least at one k-point, among the states within 0.1 eV of the edge.", "A density-of-states mass is that of one band with both spins which would hold as many carriers.", "The moments are held in their order, which a real crystal may have lost at 300 K. Another order, even of nearly the same energy, can halve or double a heavy mass.", "Values are capped at 50 mₑ. A heavier mass is only rough, and the interpolation's noise can make it far too light.", "Coordinates of k are in the reciprocal axes of the conventional cell.", "The remaining notes are on the crystal's structure and ground state.", "In a wide-gap oxide of Ti, V, Nb, Ta, Mo or W, the gap in r²SCAN is typically 0 to 15% below the measured edge of absorption, by our tests.", "r²SCAN can choose the wrong magnetic order, or give one to a crystal that really has none."], "values": {"electron_mass_mₑ": 2.8, "electron_masses_by_direction_mₑ": {"in the ab plane": 1.9, "along c": "over 50"}, "electron_density_of_states_mass_mₑ": 3.9, "effective_density_of_conduction_states_at_300_K_per_cm3": 1.9e+20, "conduction_bottom_at": "zone-boundary point k = (0.5, 0.5, 0)", "distance_to_the_next_conduction_band_of_its_spin_eV": 0.68, "distance_to_the_conduction_bottom_of_the_other_spin_eV": 0.03, "hole_mass_mₑ": 5.0, "hole_masses_by_direction_mₑ": {"in the ab plane": 3.8, "along c": 12}, "hole_density_of_states_mass_mₑ": 12, "effective_density_of_valence_states_at_300_K_per_cm3": 1.1e+21, "valence_top_at": "near k = (0.08, 0.56, 0.06)", "distance_to_the_next_valence_band_of_its_spin_eV": 0.0, "distance_to_the_valence_top_of_the_other_spin_eV": 0.01}, "structure": {"cell": {"a": 5.15, "c": 11.174}, "sites": [["Gd", "2a", 0, 0, 0], ["Gd", "2c", 0, 0.5, 0.25], ["Ge", "2b", 0, 0, 0.5], ["W", "2d", 0, 0.5, 0.75], ["O", "8g", 0.1538, 0.2436, 0.8321], ["O", "8g", 0.1658, 0.762, 0.4133]], "relaxed_in": "r²SCAN", "starting_structure": "a calculated one, made by putting other elements into a structure from the Materials Project or the Crystallography Open Database and relaxing it with the learned potential PET-OMat"}, "ground_state": {"method": "r²SCAN", "program": "dft", "energy_above_hull_meV_per_atom": 0, "magnetic_order": "ferrimagnetic"}, "notes_on_the_results": {"notes": ["Electrons, whose edge lies at the zone-boundary point k = (0.5, 0.5, 0): 1.88 mₑ in the ab plane and 160 along c, with a harmonic mean of 2.80. Their density-of-states mass, that of one band with both spins which would hold as many carriers as all their valleys do, is 3.89 mₑ. At the edge's own wavevector, the next band of its spin lies 0.97 eV higher. Among the states within 0.1 eV of the edge, that vertical distance falls to about 0.68 eV. The other spin's edge lies about 0.03 eV higher.", "The remaining notes are on the crystal's structure and ground state.", "Its opposed Gd moments are equal, as in an antiferromagnet, and it counts as ferrimagnetic only because no symmetry relates their sites."]}, "run_times": {"this_property": ["r²SCAN single point with band energies, 5 runs (12 atoms, 256 k-points, spin-polarised): from 18 s (bands at 67 k-points) to 66 s (bands at 265 k-points) on 16 vCPUs, summing to 3.9 min.", "r²SCAN single point with band energies (12 atoms, 256 k-points, bands at 1 k-point, spin-polarised): 36 s on 4 vCPUs (AMD EPYC).", "BoltzTraP2, band interpolation and Boltzmann transport (12 atoms, 14 bands, 592 irreducible k-points): 10 s on 4 vCPUs (AMD EPYC).", "Together these used 66 vCPU-minutes."]}}